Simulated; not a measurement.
{"material": "amorphous Ge₃₀Se₅₀Te₂₀", "nominal_atomic_percent": {"Ge": 30.0, "Se": 50.0, "Te": 20.0}, "how_its_cells_were_made": "A learned potential (a NEP) cooled 6 melts of about 100 atoms (starting temperature 1200 K) at 0.7 K/ps, under 0.3 GPa, and another, PET-MAD, annealed them. VASP, in r²SCAN+rVV10 without spin, then relaxed each glass's atoms and volume at 0 K. The melts were cooled under a load, which was chosen to bring six trial glasses near their measured densities. So fast a quench leaves more disorder than a real glass has, and the composition may really crystallise or unmix.", "cell": "Number 1 of 6. One cell's values scatter about the glass's.", "atoms_in_the_cell": {"Ge": 30, "Se": 50, "Te": 20}, "structure": {"method": "A learned potential's quench, last relaxed in r²SCAN+rVV10 by our DFT code.", "cubic_cell_side_angstrom": 14.702, "positions_angstrom": {"Ge": [[8.42, 7.23, 0.7], [14.61, 10.32, 0.13], [5.7, 6.12, 13.27], [0.85, 10.62, 4.09], [3.62, 2.47, 2.88], [11.33, 9.84, 5.31], [9.02, 2.31, 8.06], [2.27, 6.87, 12.55], [11.36, 9.43, 1.79], [10.27, 10.32, 8.78], [8.08, 11.08, 0.02], [4.39, 14.29, 13.19], [4.35, 0.68, 7.42], [5.98, 0.04, 4.35], [3.78, 12.36, 5.76], [2.51, 1.42, 10.39], [1.22, 4.37, 3.31], [10.12, 6.73, 3.97], [12.43, 1.66, 7.96], [13.57, 2.12, 5.14], [7.51, 0.01, 9.52], [3.37, 10.62, 13.86], [8.79, 11.69, 11.12], [8.98, 4.99, 12.58], [14.3, 0.43, 10.88], [12.79, 7.86, 8.07], [14.5, 6.45, 10.15], [4.48, 5.83, 3.91], [0.64, 13.28, 14.06], [7.29, 13.86, 1.12]], "Se": [[11.95, 11.09, 3.37], [8.0, 0.24, 3.12], [2.43, 3.03, 4.88], [8.89, 9.43, 1.7], [6.13, 12.64, 5.38], [10.49, 7.97, 8.67], [6.18, 0.68, 14.41], [4.59, 12.18, 12.22], [8.3, 13.93, 11.63], [12.37, 14.64, 9.58], [14.66, 12.32, 1.43], [4.14, 0.15, 2.86], [3.47, 8.87, 12.01], [7.95, 10.83, 9.06], [11.95, 7.24, 2.47], [9.08, 14.65, 7.72], [1.18, 8.64, 1.01], [0.52, 2.62, 10.96], [9.94, 6.93, 13.62], [1.57, 13.95, 10.23], [6.15, 11.77, 1.25], [7.84, 10.08, 12.62], [7.38, 2.38, 9.81], [10.47, 3.12, 12.6], [3.38, 2.56, 8.5], [11.54, 1.05, 5.84], [4.69, 5.23, 6.23], [3.55, 5.4, 13.9], [13.7, 5.67, 8.06], [11.23, 11.51, 6.97], [5.85, 1.82, 5.91], [11.12, 11.35, 10.74], [7.07, 4.28, 13.82], [0.99, 11.24, 12.81], [9.38, 13.04, 0.18], [13.1, 8.32, 5.74], [2.59, 14.39, 6.21], [13.23, 5.56, 11.87], [9.25, 8.74, 4.98], [14.12, 8.81, 9.8], [8.52, 5.68, 2.52], [2.61, 14.36, 0.08], [14.62, 2.26, 7.29], [5.41, 4.03, 2.57], [3.19, 11.27, 3.81], [11.02, 3.41, 8.81], [2.26, 6.49, 3.34], [6.18, 7.82, 0.21], [4.37, 1.55, 11.85], [2.09, 5.92, 10.37]], "Te": [[5.55, 8.18, 3.46], [3.23, 11.09, 7.97], [11.84, 0.07, 2.35], [12.12, 9.92, 14.1], [10.71, 5.14, 5.98], [8.37, 3.56, 5.85], [5.23, 13.58, 9.07], [6.04, 7.16, 10.91], [5.45, 8.89, 6.11], [14.62, 7.02, 13.7], [8.23, 5.61, 10.17], [11.94, 3.68, 14.58], [10.65, 2.52, 1.97], [14.41, 0.4, 3.36], [0.78, 10.35, 6.88], [6.83, 6.54, 6.66], [13.48, 4.54, 4.13], [14.53, 12.72, 5.49], [13.27, 14.46, 13.15], [1.73, 2.97, 1.16]]}}, "density": {"method": "The volume that VASP's r²SCAN+rVV10 gave after the learned potential's quench.", "known_error": "It was about 4% under the measured density in 32 chalcogenide glasses and films.", "g_per_cm3": 4.53}, "thermal_conductivity": {"method": "Calculated by the harmonic theory of Allen and Feldman, in r²SCAN+rVV10 without spin, by our plane-wave PAW DFT code. That relaxed the cell's atoms again at its volume, to 0.003 eV/Å, and found its force constants by perturbation theory, at 300 eV and Γ. They were interpolated to 4×4×4 wavevectors, with the long-ranged forces of the Born charges. A mode's diffusivity sums its couplings to the others by the heat flux, and we gave that sum's delta function a Gaussian's standard deviation of 0.37 meV, which is four spacings of the lower half of the modes. The modes have Bose–Einstein statistics, and the structure is frozen at every temperature. Anharmonicity, the long free paths of sound waves, any electrons' heat and a film's interfaces are left out.", "known_error": "It usually reads low, and it failed its check on changes. For about 35 chalcogenide glasses and films at room temperature, it gave a median of about 0.75 of the measured value, and 0.6 to 1.15 for eight in ten. Most bulk selenides read about 0.7, as did Ge₂Sb₂Te₅, the best-measured film, while one laboratory's films and two Te-rich glasses mostly read high. It followed the changes among bulk Ge–Ga–Se glasses, but among like tellurides it did worse than assuming none. Other temperatures are unchecked, and many such glasses soften or crystallise below 600 K.", "at_300_k_w_per_m_k": 0.136, "along_x_y_and_z_at_300_k_w_per_m_k": [0.141, 0.116, 0.15], "by_temperature_w_per_m_k": {"100 K": 0.121, "150 K": 0.129, "200 K": 0.133, "250 K": 0.135, "300 K": 0.136, "400 K": 0.137, "500 K": 0.137, "600 K": 0.138}}, "dielectric_response": {"method": "Perturbation theory in r²SCAN+rVV10 by our DFT code, on one shifted k-point, with the ions' part from the harmonic modes at Γ. One soft mode can dominate that part in a cell.", "known_error": "These weren't checked against measurements, and defect levels in a quenched cell's gap can inflate them. In 99 chalcogenide cells the electronic constant was a median 6% above that of a method in VASP, and the static one 9%.", "electronic_dielectric_constant": 7.97, "static_dielectric_constant": 11.6, "mean_born_charges_e": {"Ge": 2.35, "Se": -1.31, "Te": -0.24}}, "run_times": ["r²SCAN+rVV10 relaxation, perturbation theory with a field and Allen–Feldman sums in our DFT code (100 atoms): 1,118 s on 16 vCPUs (AMD EPYC)."]}